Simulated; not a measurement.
{"series": "GaN with n Ca on cation sites and n Zr on cation sites, in a cell of 48 formula units, as a film at 0% strain", "what_changes": "the number n", "about": "These values are gathered from the members' own records, and the series may have further members that aren't given here. A pair of members is compared in the methods that have both. The methods disagree on it if two put it in opposite orders, each by more than any stated margin, and it's otherwise too close to tell if one is within that margin. Signs are counted likewise. A percentage is null where the mean size is within the margin. Agreement between methods doesn't show that they're right.", "quantities": [{"quantity": "the wurtzite phase's gap, in eV", "methods_and_checks": ["DFT, from structures that the learned potential PET-MAD proposed. Each semilocal functional has its own relaxations, and any other method is a single point on those of r²SCAN+rVV10. A film is a bulk cell, strained from its own composition's stress-free wurtzite phase. The gap counts a defect's level. The nearest checks against measurements follow. The HSE06 gap, against AlScN, AlBN, AlYN and ZnMgO films: 12% off on 13 values (mark 10%); the changes are 39% off; 7 of 8 go the right way. This missed our marks."], "members": [{"member": "n = 0 (Ga48N48)", "r²SCAN+rVV10": 2.37, "r²SCAN": 2.36, "PBEsol": 1.89, "LDA": 2.13, "HSE06": 3.26, "G₀W₀@r²SCAN": 3.6}, {"member": "n = 4 (Ga40Ca4Zr4N48)", "r²SCAN+rVV10": 2.07, "r²SCAN": 2.07, "PBEsol": 1.63, "LDA": 1.82, "HSE06": 2.95}, {"member": "n = 8 (Ga32Ca8Zr8N48)", "r²SCAN+rVV10": 1.7, "r²SCAN": 1.71, "PBEsol": 1.32, "LDA": 1.46, "HSE06": 2.49}], "agreement": {"margin": 0.03, "all methods": {"on_each_member's_sign": {"agree": 3, "disagree": 0}, "on_each_pair's_order": {"agree": 3, "disagree": 0}}, "r²SCAN against r²SCAN+rVV10": {"on_each_member's_sign": {"agree": 3, "disagree": 0}, "on_each_pair's_order": {"agree": 3, "disagree": 0}, "mean_difference": 0.0, "mean_absolute_difference_as_percent_of_the_mean_size": 0.3, "mean_absolute_difference_in_changes_between_members_as_percent_of_their_mean_size": 3.0}, "PBEsol against r²SCAN+rVV10": {"on_each_member's_sign": {"agree": 3, "disagree": 0}, "on_each_pair's_order": {"agree": 3, "disagree": 0}, "mean_difference": -0.433, "mean_absolute_difference_as_percent_of_the_mean_size": 21.2, "mean_absolute_difference_in_changes_between_members_as_percent_of_their_mean_size": 14.9}, "LDA against r²SCAN+rVV10": {"on_each_member's_sign": {"agree": 3, "disagree": 0}, "on_each_pair's_order": {"agree": 3, "disagree": 0}, "mean_difference": -0.243, "mean_absolute_difference_as_percent_of_the_mean_size": 11.9, "mean_absolute_difference_in_changes_between_members_as_percent_of_their_mean_size": 1.5}, "HSE06 against r²SCAN+rVV10": {"on_each_member's_sign": {"agree": 3, "disagree": 0}, "on_each_pair's_order": {"agree": 3, "disagree": 0}, "mean_difference": 0.853, "mean_absolute_difference_as_percent_of_the_mean_size": 41.7, "mean_absolute_difference_in_changes_between_members_as_percent_of_their_mean_size": 14.9}}}, {"quantity": "the barrier to uniform reversal by the layered hexagonal structure, in meV per formula unit", "methods_and_checks": ["DFT, from structures that the learned potential PET-MAD proposed. Each semilocal functional has its own relaxations, and any other method is a single point on those of r²SCAN+rVV10. A film is a bulk cell, strained from its own composition's stress-free wurtzite phase. A barrier is its top over the starting state, so it leaves out the larger climb from any lower structure on the way. Barriers have no measured values. The nearest checks against measurements follow, for r²SCAN+rVV10. The steepest slope of a uniform reversal's energy against its polarisation, in stress-free cells, against alloy films' coercive fields: 4.0 times as large on 9 values (mark 50%). This missed our marks. In clamped AlScN it's 6 times. Films switch by nuclei and moving walls. That slope's relative changes, against those of coercive fields: the changes are 39% off; 12 of 14 go the right way. This met our marks."], "members": [{"member": "n = 0 (Ga48N48)", "r²SCAN+rVV10": 586.3, "r²SCAN": 577.3, "PBEsol": 559.0, "LDA": 587.4, "HSE06": 584.1, "RPA@r²SCAN": 597.7}, {"member": "n = 4 (Ga40Ca4Zr4N48)", "r²SCAN+rVV10": 435.0, "r²SCAN": 431.5, "PBEsol": 409.8, "LDA": 427.2, "HSE06": 439.2}, {"member": "n = 8 (Ga32Ca8Zr8N48)", "r²SCAN+rVV10": 328.2, "r²SCAN": 328.6, "PBEsol": 302.0, "LDA": 309.0, "HSE06": 335.5}], "agreement": {"margin": 2.0, "all methods": {"on_each_member's_sign": {"agree": 3, "disagree": 0}, "on_each_pair's_order": {"agree": 3, "disagree": 0}}, "r²SCAN against r²SCAN+rVV10": {"on_each_member's_sign": {"agree": 3, "disagree": 0}, "on_each_pair's_order": {"agree": 3, "disagree": 0}, "mean_difference": -4.03, "mean_absolute_difference_as_percent_of_the_mean_size": 1.0, "mean_absolute_difference_in_changes_between_members_as_percent_of_their_mean_size": 3.6}, "PBEsol against r²SCAN+rVV10": {"on_each_member's_sign": {"agree": 3, "disagree": 0}, "on_each_pair's_order": {"agree": 3, "disagree": 0}, "mean_difference": -26.2, "mean_absolute_difference_as_percent_of_the_mean_size": 5.8, "mean_absolute_difference_in_changes_between_members_as_percent_of_their_mean_size": 0.8}, "LDA against r²SCAN+rVV10": {"on_each_member's_sign": {"agree": 3, "disagree": 0}, "on_each_pair's_order": {"agree": 3, "disagree": 0}, "mean_difference": -8.63, "mean_absolute_difference_as_percent_of_the_mean_size": 2.1, "mean_absolute_difference_in_changes_between_members_as_percent_of_their_mean_size": 7.9}, "HSE06 against r²SCAN+rVV10": {"on_each_member's_sign": {"agree": 3, "disagree": 0}, "on_each_pair's_order": {"agree": 3, "disagree": 0}, "mean_difference": 3.1, "mean_absolute_difference_as_percent_of_the_mean_size": 1.0, "mean_absolute_difference_in_changes_between_members_as_percent_of_their_mean_size": 3.7}}}, {"quantity": "the barrier on the lowest free path found, in meV per formula unit", "methods_and_checks": ["DFT, from structures that the learned potential PET-MAD proposed. Each semilocal functional has its own relaxations, and any other method is a single point on those of r²SCAN+rVV10. A film is a bulk cell, strained from its own composition's stress-free wurtzite phase. A barrier is its top over the starting state, so it leaves out the larger climb from any lower structure on the way. On a free path the rows of atoms needn't reverse in step, so its barrier depends on the cell's size. The main method is r²SCAN+rVV10. The other methods have only the saddle that is highest in the main one. Barriers have no measured values. The nearest checks against measurements follow, for r²SCAN+rVV10. The steepest slope of a uniform reversal's energy against its polarisation, in stress-free cells, against alloy films' coercive fields: 4.0 times as large on 9 values (mark 50%). This missed our marks. In clamped AlScN it's 6 times. Films switch by nuclei and moving walls. That slope's relative changes, against those of coercive fields: the changes are 39% off; 12 of 14 go the right way. This met our marks."], "members": [{"member": "n = 0 (Ga48N48)", "r²SCAN+rVV10": 128.0, "r²SCAN": 121.4, "PBEsol": 120.1, "LDA": 128.4, "HSE06": 119.5}, {"member": "n = 4 (Ga40Ca4Zr4N48)", "r²SCAN+rVV10": 93.8, "r²SCAN": 88.6, "PBEsol": 86.8, "LDA": 92.8, "HSE06": 86.4}, {"member": "n = 8 (Ga32Ca8Zr8N48)", "r²SCAN+rVV10": 65.6, "r²SCAN": 61.1, "PBEsol": 63.0, "LDA": 67.7, "HSE06": 59.2}], "agreement": {"margin": 2.0, "all methods": {"on_each_member's_sign": {"agree": 3, "disagree": 0}, "on_each_pair's_order": {"agree": 3, "disagree": 0}}, "r²SCAN against r²SCAN+rVV10": {"on_each_member's_sign": {"agree": 3, "disagree": 0}, "on_each_pair's_order": {"agree": 3, "disagree": 0}, "mean_difference": -5.43, "mean_absolute_difference_as_percent_of_the_mean_size": 5.7, "mean_absolute_difference_in_changes_between_members_as_percent_of_their_mean_size": 3.4}, "PBEsol against r²SCAN+rVV10": {"on_each_member's_sign": {"agree": 3, "disagree": 0}, "on_each_pair's_order": {"agree": 3, "disagree": 0}, "mean_difference": -5.83, "mean_absolute_difference_as_percent_of_the_mean_size": 6.1, "mean_absolute_difference_in_changes_between_members_as_percent_of_their_mean_size": 8.5}, "LDA against r²SCAN+rVV10": {"on_each_member's_sign": {"agree": 3, "disagree": 0}, "on_each_pair's_order": {"agree": 3, "disagree": 0}, "mean_difference": 0.5, "mean_absolute_difference_as_percent_of_the_mean_size": 1.2, "mean_absolute_difference_in_changes_between_members_as_percent_of_their_mean_size": 5.0}, "HSE06 against r²SCAN+rVV10": {"on_each_member's_sign": {"agree": 3, "disagree": 0}, "on_each_pair's_order": {"agree": 3, "disagree": 0}, "mean_difference": -7.43, "mean_absolute_difference_as_percent_of_the_mean_size": 7.8, "mean_absolute_difference_in_changes_between_members_as_percent_of_their_mean_size": 3.4}}}, {"quantity": "the polarisation that reverses by the layered hexagonal structure, in μC/cm²", "methods_and_checks": ["DFT, from structures that the learned potential PET-MAD proposed. Each semilocal functional has its own relaxations, and any other method is a single point on those of r²SCAN+rVV10. A film is a bulk cell, strained from its own composition's stress-free wurtzite phase. The nearest checks against measurements follow, for r²SCAN+rVV10. The polarisation, against the remanent one of AlScN, AlBN, AlYN, AlGdN, GaScN and ZnMgO films: 7% off on 15 values (mark 10%); the changes are 37% off; 6 of 6 go the right way. This met our marks."], "members": [{"member": "n = 0 (Ga48N48)", "r²SCAN+rVV10": 134.2, "r²SCAN": 133.6, "PBEsol": 133.6, "LDA": 136.6}, {"member": "n = 4 (Ga40Ca4Zr4N48)", "r²SCAN+rVV10": 123.1, "r²SCAN": 122.7, "PBEsol": 123.0, "LDA": 125.2}, {"member": "n = 8 (Ga32Ca8Zr8N48)", "r²SCAN+rVV10": 113.0, "r²SCAN": 112.9, "PBEsol": 113.2, "LDA": 114.8}], "agreement": {"margin": 0.3, "all methods": {"on_each_member's_sign": {"agree": 3, "disagree": 0}, "on_each_pair's_order": {"agree": 3, "disagree": 0}}, "r²SCAN against r²SCAN+rVV10": {"on_each_member's_sign": {"agree": 3, "disagree": 0}, "on_each_pair's_order": {"agree": 3, "disagree": 0}, "mean_difference": -0.367, "mean_absolute_difference_as_percent_of_the_mean_size": 0.3, "mean_absolute_difference_in_changes_between_members_as_percent_of_their_mean_size": 2.4}, "PBEsol against r²SCAN+rVV10": {"on_each_member's_sign": {"agree": 3, "disagree": 0}, "on_each_pair's_order": {"agree": 3, "disagree": 0}, "mean_difference": -0.167, "mean_absolute_difference_as_percent_of_the_mean_size": 0.2, "mean_absolute_difference_in_changes_between_members_as_percent_of_their_mean_size": 3.8}, "LDA against r²SCAN+rVV10": {"on_each_member's_sign": {"agree": 3, "disagree": 0}, "on_each_pair's_order": {"agree": 3, "disagree": 0}, "mean_difference": 2.1, "mean_absolute_difference_as_percent_of_the_mean_size": 1.7, "mean_absolute_difference_in_changes_between_members_as_percent_of_their_mean_size": 2.8}}}]}